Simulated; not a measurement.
{"material": "amorphous SiO₂/largely crystalline HfO₂ with an oxide layer of Lu", "family": "dipole layers between amorphous silica and largely crystalline hafnia", "design": {"dopant": "Lu", "codopant": null, "share": 50}, "added_cations_1e14_per_cm2": {"Lu": 7.26}, "method": "Learned potentials made this structure. NEP89 quenched the two films, and PET-MAD relaxed them, and then, with every mass set to 25 u, melted the middle of the stack at 5000 K, held it at 3200 K for 4.5 ps, cooled it to 1400 K in 9 ps and then to 100 K, and relaxed it. r²SCAN at 500 eV (PAW, Γ point, dipole correction) then relaxed it for up to 12 steps, towards 0.12 eV/Å. Atoms tagged 0 stayed where the potentials put them, and those tagged 2 moved as one body. The undoped stacks' and crystalline oxides' values were calculated beforehand in the DFT code, with the same PAW files. A threshold shift is the vacuum step of a blank, which is the same stack with a layer of HfO₂, less this stack's.", "check_against_measurements": "This method missed its check: for six elements, differences between mean shifts were 0.32 V off, where 0.25 was allowed and predicting no change gives 0.44. That supports a large change's direction, and not its size. The other quantities are unchecked. No measured shift was compared for Lu.", "limits": "There is no silicon channel, gate metal or fixed charge, and the layer was put at the interface by hand. The potentials have no explicit long-range electrostatics. PET-MAD's energies favour large dipoles more than r²SCAN's do, so it probably exaggerates differences between layers. The slab's free faces can set its gap. The melt's height is fixed by an assumed volume for each oxide, which the added thickness mostly repeats.", "note": "This is one small glass. Its step scatters from glass to glass by 0.6 to 1.2 V, depending on the layer, so only the mean of many is a prediction. A state's shares are as the DFT code divides it among the atoms, and another division would give other shares.", "zero_of_the_shifts": "The blank only adds HfO₂ to HfO₂, which should shift nothing, yet its vacuum step lies 0.26 ± 0.05 V from that of the stack with no layer, for an unknown cause. So the zero of these shifts is unsure by about that much, and those from the blank were mostly more negative than the measured ones. This layer's mean shift is negative from the blank and positive from the stack with no layer, so the calculation doesn't show which way it moves a threshold.", "threshold_shift_of_all_cells_V": {"mean": -0.252, "standard_error": 0.076, "cells": 128, "mean_from_the_stack_with_no_layer": 0.013}, "r2SCAN": {"vacuum_step_hafnia_less_silica_eV": -1.239, "slab_gap_eV": 4.341, "highest_filled_state_shares": {"O": 0.9, "Si": 0.0, "Hf": 0.04, "Lu": 0.06}, "lowest_empty_state_shares": {"O": 0.39, "Si": 0.0, "Hf": 0.61, "Lu": 0.0}, "threshold_shift_V": -0.441, "largest_force_left_eV_per_angstrom": 0.045, "dopants": {"Lu": {"effective_coordination_number": 5.48, "oxygen_bond_angstrom": 2.217, "share_of_its_oxygens_on_Si": 0.62, "share_of_its_oxygens_on_Hf": 0.5}}, "Si_O_Si_bridges": 39, "oxygens_on_one_Si": 18, "O_O_bonds": 0}, "structure_from_the_learned_potentials": {"cell_angstrom": [10.5, 10.5, 29.0], "elements": "O O Si O O Si O Si Si O O O Si O O O O O O O O O O Si O O O O O Si Si O Si Si O O O O Si O O O O Si Si O Si Si Si O O Si Si O Si O O O Si O O O Si O Si O O Si O O O Si O O Hf O O O Hf O Hf O O O O O O Hf O O Hf O O O O O Hf O Hf O Hf O Hf O Hf Hf O Hf Hf Hf O Hf O O Hf O O Hf O Hf O Hf O O O O O O O O Hf Hf O Hf O O O O Hf O Hf O O O Lu O Lu O O Lu O O Lu O O Lu O O O O Lu Lu O Lu", "tags": "10111001000001111011110001100110010111100010001010000010110100100001101012122121121112211211112112221122221222212121212211221221111211122221121211111111111111111111", "positions_angstrom": [[9.286, 4.138, 10.681], [4.267, 9.809, 8.664], [3.051, 0.852, 11.863], [1.924, 0.956, 14.942], [1.993, 1.866, 12.439], [1.011, 0.326, 6.617], [6.202, 9.382, 6.744], [7.964, 8.603, 12.977], [4.406, 6.244, 7.086], [1.91, 1.123, 5.515], [3.037, 5.492, 7.476], [6.726, 3.792, 5.056], [10.164, 8.204, 6.504], [0.896, 6.556, 10.132], [6.744, 7.52, 13.405], [0.427, 10.029, 13.225], [10.109, 1.968, 13.955], [7.624, 4.59, 7.474], [2.417, 8.555, 9.866], [9.264, 7.641, 13.198], [1.461, 4.548, 11.803], [2.742, 0.597, 10.3], [8.337, 10.475, 7.734], [10.288, 6.881, 9.046], [7.386, 8.302, 8.783], [1.862, 4.108, 9.211], [7.795, 8.94, 11.363], [5.408, 3.419, 7.338], [9.9, 5.67, 8.04], [2.214, 7.283, 10.798], [6.622, 6.136, 12.483], [10.489, 1.35, 7.322], [3.357, 1.663, 6.042], [2.605, 4.498, 10.623], [8.288, 2.269, 6.402], [5.823, 2.555, 18.056], [3.242, 6.068, 10.678], [3.041, 5.848, 14.801], [7.629, 7.77, 10.272], [9.252, 4.658, 5.552], [2.946, 2.609, 7.323], [0.332, 9.541, 5.891], [2.989, 9.926, 12.748], [2.288, 4.052, 7.652], [7.985, 3.82, 6.084], [8.599, 2.178, 9.038], [8.169, 3.091, 10.318], [4.647, 9.438, 7.123], [2.764, 9.969, 9.178], [0.233, 6.815, 5.869], [1.908, 10.267, 7.841], [6.268, 4.406, 8.327], [8.918, 1.454, 7.641], [4.84, 5.424, 5.72], [3.541, 4.571, 15.585], [10.433, 8.205, 8.118], [1.673, 7.722, 12.267], [6.663, 3.792, 9.798], [7.622, 9.087, 7.398], [9.084, 7.013, 10.152], [4.16, 0.255, 6.27], [5.475, 5.844, 8.294], [0.398, 0.625, 14.454], [4.175, 7.852, 6.876], [10.364, 5.351, 6.508], [8.543, 8.26, 6.345], [1.026, 4.237, 6.65], [1.715, 9.021, 13.288], [6.628, 6.672, 10.901], [4.233, 2.712, 5.126], [7.585, 2.316, 11.652], [5.255, 3.833, 5.741], [8.039, 5.369, 12.814], [6.68, 0.738, 23.884], [7.02, 2.678, 19.802], [6.683, 4.238, 23.894], [1.429, 0.736, 23.884], [2.928, 7.957, 17.044], [2.724, 9.479, 23.515], [5.505, 7.816, 20.325], [6.791, 3.238, 16.191], [9.45, 2.486, 22.124], [5.841, 0.733, 20.126], [0.542, 2.005, 17.978], [2.672, 4.571, 16.984], [9.122, 7.738, 23.936], [6.728, 5.985, 21.932], [4.152, 4.099, 18.41], [5.389, 4.167, 20.28], [6.725, 9.488, 21.926], [1.287, 5.946, 19.807], [8.368, 9.729, 18.366], [2.647, 4.5, 19.636], [5.453, 5.115, 12.746], [6.729, 2.495, 21.93], [5.578, 9.359, 18.244], [6.58, 5.926, 19.802], [1.477, 5.982, 21.932], [2.727, 2.482, 23.518], [6.681, 7.739, 23.885], [6.943, 9.304, 19.714], [8.533, 1.69, 19.236], [7.976, 9.485, 23.51], [4.197, 9.481, 22.124], [0.063, 0.736, 22.41], [7.977, 2.484, 23.514], [0.48, 9.507, 18.094], [7.977, 5.985, 23.517], [2.726, 5.98, 23.519], [0.062, 7.735, 22.411], [3.87, 7.732, 23.942], [4.608, 0.75, 18.368], [3.875, 4.23, 23.944], [8.184, 1.798, 16.284], [5.311, 7.732, 22.414], [0.126, 7.78, 20.269], [4.199, 5.983, 22.131], [4.128, 7.904, 18.586], [1.429, 7.732, 23.887], [0.066, 4.236, 22.414], [3.306, 2.205, 18.924], [1.438, 9.369, 19.856], [9.122, 0.733, 23.935], [9.448, 9.486, 22.119], [4.982, 4.257, 16.302], [3.87, 0.727, 23.937], [1.479, 2.492, 21.931], [7.847, 7.43, 19.39], [0.214, 4.211, 20.286], [0.688, 0.732, 20.332], [9.438, 0.85, 17.609], [5.316, 4.235, 22.418], [6.162, 2.373, 14.46], [1.358, 2.595, 19.66], [3.091, 9.963, 18.831], [4.202, 2.485, 22.131], [1.475, 9.483, 21.928], [9.125, 4.233, 23.938], [5.311, 0.733, 22.412], [9.7, 7.252, 16.067], [8.877, 6.123, 14.704], [1.432, 4.235, 23.892], [7.688, 4.452, 19.132], [9.45, 5.985, 22.128], [10.018, 5.678, 11.872], [0.002, 5.198, 14.092], [9.548, 7.837, 18.124], [3.24, 3.31, 14.587], [5.021, 6.046, 18.438], [1.306, 3.415, 13.594], [7.834, 9.989, 13.74], [3.826, 3.51, 10.766], [5.507, 3.236, 11.869], [2.664, 7.575, 19.882], [4.538, 1.339, 12.353], [2.046, 9.956, 16.59], [7.827, 4.795, 15.735], [1.831, 8.563, 14.82], [4.096, 0.538, 16.458], [0.656, 6.361, 18.02], [8.008, 1.506, 13.697], [4.032, 1.377, 14.515], [10.307, 0.036, 15.837], [1.53, 6.687, 16.022]]}, "structure_after_r2SCAN": {"cell_angstrom": [10.5, 10.5, 29.0], "elements": "O O Si O O Si O Si Si O O O Si O O O O O O O O O O Si O O O O O Si Si O Si Si O O O O Si O O O O Si Si O Si Si Si O O Si Si O Si O O O Si O O O Si O Si O O Si O O O Si O O Hf O O O Hf O Hf O O O O O O Hf O O Hf O O O O O Hf O Hf O Hf O Hf O Hf Hf O Hf Hf Hf O Hf O O Hf O O Hf O Hf O Hf O O O O O O O O Hf Hf O Hf O O O O Hf O Hf O O O Lu O Lu O O Lu O O Lu O O Lu O O O O Lu Lu O Lu", "tags": "10111001000001111011110001100110010111100010001010000010110100100001101012122121121112211211112112221122221222212121212211221221111211122221121211111111111111111111", "positions_angstrom": [[9.336, 4.167, 10.608], [4.267, 9.809, 8.664], [3.132, 0.846, 11.798], [1.981, 0.845, 14.911], [2.205, 1.896, 12.524], [1.011, 0.326, 6.617], [6.202, 9.382, 6.744], [8.06, 8.61, 12.95], [4.406, 6.244, 7.086], [1.91, 1.123, 5.515], [3.037, 5.492, 7.476], [6.726, 3.792, 5.056], [10.164, 8.204, 6.504], [0.926, 6.533, 10.086], [6.872, 7.496, 13.444], [0.483, 10.05, 13.122], [10.24, 2.018, 13.882], [7.624, 4.59, 7.474], [2.417, 8.551, 9.82], [9.354, 7.633, 13.1], [1.529, 4.56, 11.779], [2.685, 0.616, 10.268], [8.337, 10.475, 7.734], [10.288, 6.881, 9.046], [7.386, 8.302, 8.783], [1.924, 4.079, 9.222], [7.82, 8.966, 11.355], [5.408, 3.419, 7.338], [9.9, 5.67, 8.04], [2.241, 7.269, 10.736], [6.649, 6.147, 12.468], [10.489, 1.35, 7.322], [3.357, 1.663, 6.042], [2.686, 4.498, 10.613], [8.288, 2.269, 6.402], [5.795, 2.558, 17.916], [3.289, 6.076, 10.615], [2.777, 5.527, 14.548], [7.645, 7.788, 10.272], [9.252, 4.658, 5.552], [2.946, 2.609, 7.323], [0.332, 9.541, 5.891], [3.039, 9.903, 12.686], [2.288, 4.052, 7.652], [7.985, 3.82, 6.084], [8.599, 2.178, 9.038], [8.203, 3.118, 10.305], [4.647, 9.438, 7.123], [2.761, 9.972, 9.165], [0.233, 6.815, 5.869], [1.908, 10.267, 7.841], [6.268, 4.406, 8.327], [8.918, 1.454, 7.641], [4.84, 5.424, 5.72], [3.545, 4.496, 15.504], [10.433, 8.205, 8.118], [1.694, 7.71, 12.195], [6.694, 3.817, 9.802], [7.622, 9.087, 7.398], [9.096, 7.02, 10.155], [4.16, 0.255, 6.27], [5.475, 5.844, 8.294], [0.466, 0.639, 14.363], [4.175, 7.852, 6.876], [10.364, 5.351, 6.508], [8.543, 8.26, 6.345], [1.026, 4.237, 6.65], [1.741, 9.007, 13.201], [6.619, 6.72, 10.91], [4.233, 2.712, 5.126], [7.665, 2.354, 11.658], [5.255, 3.833, 5.741], [8.059, 5.353, 12.734], [6.659, 0.749, 23.764], [6.989, 2.676, 19.685], [6.662, 4.248, 23.774], [1.408, 0.746, 23.765], [2.93, 7.833, 16.918], [2.704, 9.489, 23.396], [5.487, 7.829, 20.214], [6.745, 3.246, 16.056], [9.429, 2.496, 22.005], [5.81, 0.733, 20.003], [0.477, 2.051, 17.861], [2.686, 4.6, 16.898], [9.101, 7.748, 23.817], [6.707, 5.995, 21.812], [4.144, 4.109, 18.327], [5.357, 4.171, 20.166], [6.704, 9.498, 21.807], [1.262, 5.949, 19.688], [8.354, 9.734, 18.236], [2.626, 4.506, 19.523], [5.467, 5.157, 12.783], [6.708, 2.505, 21.81], [5.567, 9.348, 18.129], [6.566, 5.939, 19.693], [1.456, 5.992, 21.812], [2.706, 2.492, 23.398], [6.66, 7.75, 23.766], [6.921, 9.316, 19.584], [8.467, 1.681, 19.072], [7.956, 9.495, 23.391], [4.176, 9.491, 22.005], [0.042, 0.746, 22.291], [7.956, 2.494, 23.395], [0.476, 9.512, 17.97], [7.956, 5.995, 23.398], [2.705, 5.99, 23.4], [0.041, 7.745, 22.292], [3.849, 7.742, 23.822], [4.588, 0.745, 18.24], [3.854, 4.241, 23.824], [8.164, 1.802, 16.107], [5.29, 7.743, 22.295], [0.098, 7.793, 20.143], [4.178, 5.993, 22.012], [4.112, 7.896, 18.474], [1.408, 7.742, 23.768], [0.045, 4.246, 22.295], [3.271, 2.201, 18.776], [1.418, 9.376, 19.736], [9.101, 0.743, 23.816], [9.428, 9.496, 21.999], [5.015, 4.383, 16.199], [3.849, 0.737, 23.818], [1.458, 2.502, 21.811], [7.814, 7.437, 19.248], [0.192, 4.217, 20.169], [0.663, 0.74, 20.203], [9.417, 0.853, 17.458], [5.295, 4.245, 22.299], [6.171, 2.401, 14.307], [1.329, 2.605, 19.526], [3.08, 9.938, 18.701], [4.181, 2.495, 22.011], [1.454, 9.493, 21.808], [9.104, 4.244, 23.818], [5.29, 0.743, 22.292], [9.682, 7.254, 15.96], [8.836, 6.125, 14.619], [1.412, 4.245, 23.773], [7.671, 4.454, 19.06], [9.429, 5.995, 22.008], [10.072, 5.673, 11.841], [-0.014, 5.211, 14.069], [9.534, 7.848, 18.009], [3.36, 3.126, 14.661], [5.013, 6.049, 18.346], [1.462, 3.533, 13.617], [7.933, 9.983, 13.737], [3.92, 3.538, 10.804], [5.593, 3.212, 11.956], [2.635, 7.575, 19.754], [4.667, 1.229, 12.199], [2.075, 9.845, 16.49], [7.822, 4.778, 15.654], [1.836, 8.488, 14.716], [4.148, 0.431, 16.344], [0.624, 6.333, 17.901], [8.117, 1.512, 13.724], [4.062, 1.202, 14.375], [10.281, 0.045, 15.703], [1.444, 6.588, 15.878]]}, "run_times": ["melt and quench of 2 cells with the learned potential PET-MAD, 64 runs (164 atoms): 2,737 to 4,659 s each on 4 vCPUs (AMD EPYC, Intel Xeon).", "r²SCAN relaxation, 128 runs (164 atoms): 130 to 1,307 s each on 16 vCPUs (AMD EPYC, Intel Xeon).", "HSE06 single point, 4 runs (164 atoms): 473 to 563 s each on 16 vCPUs (AMD EPYC)."]}